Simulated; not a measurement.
{"formula": "NaCaB5O6(OH)6·5H2O", "space_group": "P-1", "property": "refractive index and optical absorption", "method": {"name": "r²SCAN+rVV10 by independent particles, moved to HSE06's gap, without excitons, local fields, phonons or spin–orbit coupling", "program": "dft", "known_error": "In our tests on 54 crystals with direct gaps over 1.2 eV, it missed the refractive index measured below the gap by 3% on average, while Abbe numbers were about a quarter too high, and absorption near the edge was often only half the measured."}, "notes": ["Local fields would lower the index and the absorption most for light polarised perpendicular to its layers. In our tests on four layered semiconductors, that index less the one within the layers was 0.2 to 0.6 too high, so a large birefringence may be half the real one, and a small one many times too small or of the wrong sign.", "The onsets share the error of HSE06's gap. In our tests on 19 crystals other than halides to which it gave over 6 eV, HSE06 missed the measured gap, mostly an edge of absorption, by 0.65 eV on average, and was usually too narrow.", "The remaining notes are on the crystal's structure and ground state.", "The gap in r²SCAN+rVV10 is typically 20 to 30% too narrow, by our tests."], "values": {"refractive_index_at_long_wavelengths": 1.52, "electronic_permittivity": 2.3, "refractive_index_at_589_nm": 1.53, "refractive_index_at_589_nm_by_polarisation": {"at 37° from c": 1.51, "at 21° from a": 1.52, "at 42° from b": 1.54}, "birefringence_at_long_wavelengths": 0.03, "birefringence_at_589_nm": 0.031, "abbe_number": 90, "onset_of_direct_absorption_at_1_per_μm_eV": 7.79, "onset_above_band_gap_eV": 0.61, "onset_of_direct_absorption_at_10_per_μm_eV": 9.01, "direct_absorption_at_589_nm_per_μm": 0, "efficiency_of_an_ideal_solar_cell_0.5_μm_thick_by_direct_absorption_percent": 0.0}, "measured": ["Measured: refractive index 1.504 (ulexite, single crystal, at 589 nm, single listed index).", "Measured: refractive index 1.5 (ulexite, at 589 nm).", "Measured: size of the birefringence 0.029 (ulexite, single crystal, at 589 nm)."], "structure": {"cell": {"a": 6.563, "b": 8.67, "c": 12.661, "alpha": 105.46, "beta": 90.37, "gamma": 108.47}, "sites": [["Na", "2i", 0.2472, 0.4759, 0.0006], ["Ca", "2i", 0.3014, 0.1427, 0.527], ["H", "2i", 0.0295, 0.7867, 0.5538], ["H", "2i", 0.0931, 0.5844, 0.8427], ["H", "2i", 0.0644, 0.0836, 0.7097], ["H", "2i", 0.0957, 0.0999, 0.919], ["H", "2i", 0.1255, 0.1452, 0.1085], ["H", "2i", 0.1158, 0.4009, 0.3254], ["H", "2i", 0.1289, 0.8226, 0.8168], ["H", "2i", 0.184, 0.4352, 0.6322], ["H", "2i", 0.2953, 0.0751, 0.7311], ["H", "2i", 0.3352, 0.1877, 0.9724], ["H", "2i", 0.2902, 0.5774, 0.4823], ["H", "2i", 0.3239, 0.8035, 0.0904], ["H", "2i", 0.3289, 0.7988, 0.9634], ["H", "2i", 0.4308, 0.5359, 0.6444], ["H", "2i", 0.3935, 0.3608, 0.8022], ["H", "2i", 0.4922, 0.4449, 0.1797], ["B", "2i", 0.1022, 0.6481, 0.2269], ["B", "2i", 0.2206, 0.7628, 0.4279], ["B", "2i", 0.2119, 0.1893, 0.2755], ["B", "2i", 0.3338, 0.9479, 0.2992], ["B", "2i", 0.4256, 0.8239, 0.7701], ["O", "2i", 0.0036, 0.4844, 0.8642], ["O", "2i", 0.0619, 0.1108, 0.1722], ["O", "2i", 0.0738, 0.8408, 0.4949], ["O", "2i", 0.093, 0.6241, 0.3296], ["O", "2i", 0.1474, 0.317, 0.3539], ["O", "2i", 0.1866, 0.1897, 0.9813], ["O", "2i", 0.2103, 0.7982, 0.2083], ["O", "2i", 0.2104, 0.0634, 0.3317], ["O", "2i", 0.2186, 0.148, 0.7133], ["O", "2i", 0.2385, 0.7617, 0.8165], ["O", "2i", 0.32, 0.4322, 0.6024], ["O", "2i", 0.3378, 0.6988, 0.4943], ["O", "2i", 0.3822, 0.8961, 0.3938], ["O", "2i", 0.3939, 0.7734, 0.0229], ["O", "2i", 0.4324, 0.2643, 0.2419], ["O", "2i", 0.4633, 0.9704, 0.7426], ["O", "2i", 0.4847, 0.4645, 0.8557]], "relaxed_in": "r²SCAN+rVV10", "starting_structure": "a measured one from the Crystallography Open Database"}, "ground_state": {"method": "r²SCAN+rVV10", "program": "dft", "energy_above_hull_meV_per_atom": 0, "magnetic_order": "none"}, "notes_on_the_results": {"notes": ["Every transition is moved up by 1.35 eV, which makes the least direct gap 7.23 eV, as in HSE06. The band gap in HSE06 is 7.18 eV, and without phonons nothing is absorbed between the two.", "The transition across r²SCAN+rVV10's least direct gap, at Γ, is weak: its Kane energy 2|p|²/m is 0.08 eV, as a mean over polarisations. That is summed over the 2 transitions within about 0.03 eV of the lowest. The first transition at that point whose mean Kane energy is 1 eV or more lies 2.57 eV higher.", "Direct absorption that is under 1 per μm, but can still matter in a thick piece, begins at the least direct gap of 7.23 eV.", "Some polarisation reaches 1 per μm at 7.71 eV, and at 8.17 eV all of them do, a spread of 0.46 eV. The first polarisation lies at 60° from a and the last at 20° from b, 77° apart.", "Up to 14 eV, the mean ε₂, smoothed by 0.1 eV, has a peak of 2.0 at 11.1 eV."]}, "run_times": {"this_property": ["HSE06 single point with band energies (80 atoms, 8 k-points, bands at 4 k-points): 33 s on 32 vCPUs (AMD EPYC).", "r²SCAN+rVV10 single point with independent-particle optics (80 atoms, 30 k-points, 345 bands, k·p interpolation between the k-points): 77 s on 16 vCPUs (AMD EPYC).", "r²SCAN+rVV10 single point with independent-particle optics (80 atoms, 30 k-points, 1 k-point for the optics, 139 empty bands): 54 s on 16 vCPUs (AMD EPYC).", "Together these used 53 vCPU-minutes."]}}